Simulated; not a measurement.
{"formula": "MgAg2Zn", "space_group": "Imm2", "property": "plasma frequency and Fermi velocity", "method": {"name": "r²SCAN", "program": "The DFT code and BoltzTraP2 26.3.1", "known_error": "In our tests on 28 metals, its plasma frequencies missed the measured ones by 13% in the median and were mostly too high, most of all in the magnets Fe and FeSn, at 1.7 and 2.6 times the measured."}, "notes": ["BoltzTraP2 interpolated the bands from 503 irreducible k-points. The sums over the Fermi surface are at 300 K, without spin–orbit coupling. The plasma frequency is Drude's, unscreened. All electrons are taken to have one mean free path λ, which isn't calculated. Correlations that make electrons heavier are left out."], "caution": "The crystal's structure or ground state is in some doubt; see the notes after the results.", "values": {"plasma_frequency_eV": 7.24, "rms_fermi_velocity_1e5_m_per_s": 12.5, "resistivity_times_mean_free_path_1e-16_ohm_m2": 12.3, "lowest_plasma_frequency_eV": 5.75, "highest_plasma_frequency_eV": 7.89, "resistivity_times_mean_free_path_along_best_axis_1e-16_ohm_m2": 10.9, "resistivity_times_mean_free_path_along_worst_axis_1e-16_ohm_m2": 16.6}, "structure": {"cell": {"a": 3.901, "b": 3.982, "c": 8.565}, "sites": [["Mg", "2a", 0, 0, 0], ["Ag", "2a", 0, 0, 0.498], ["Ag", "2b", 0, 0.5, 0.2489], ["Zn", "2b", 0, 0.5, 0.7507]], "relaxed_in": "r²SCAN", "starting_structure": "a calculated one from the Alexandria database"}, "ground_state": {"method": "r²SCAN", "program": "dft", "energy_above_hull_meV_per_atom": 15, "magnetic_order": "none"}, "notes_on_the_results": {"notes": ["The plasma frequency is 7.89 eV along a, 7.88 along b and 5.75 along c, with a root mean square of 7.24. On their own k-mesh, these sums have 0.21 states per eV and atom at the Fermi level.", "The resistivity times λ is 10.9 × 10⁻¹⁶ Ω m² along a, 10.9 along b and 16.6 along c, with a harmonic mean of 12.3.", "The remaining notes are on the crystal's structure and ground state.", "The crystal's structure is within 0.1 Å of space group I-4m2.", "The crystal's relaxation began in space group Cm with 4 atoms in the primitive cell, and ended within 0.03 Å of the higher symmetry of space group Imm2.", "Another structure of this formula, a measured one (COD 1509668) in space group Fm-3m, lies 11 meV per atom below the crystal."]}, "run_times": {"this_property": ["r²SCAN single point with band energies, 3 runs (4 atoms, 720 k-points): from 21 s (bands at 195 k-points) to 31 s (bands at 503 k-points) on 4 vCPUs (Intel Xeon), summing to 75 s.", "BoltzTraP2, band interpolation and Boltzmann transport, 2 runs (4 atoms, 3 bands): 7 s (195 irreducible k-points) and 8 s (503 irreducible k-points) on 4 vCPUs (AMD EPYC).", "Together these used 6.0 vCPU-minutes."]}}